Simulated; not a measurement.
{"formula": "Ba2InTiS5", "space_group": "Cmc2_1", "property": "orbital make-up of the electronic states", "method": {"name": "r²SCAN+rVV10, with Löwdin's projections of the states", "program": "our DFT code", "known_error": "In our tests on 61 crystals, our DFT code and VASP agreed within 0.05 eV on a centre and 1 point on a share nine times in ten, but another choice of orbitals often changes a share by 10 to 60% of itself, and typically moves a centre by 0.1 eV, or by 0.3 for an early metal's d and 0.7 for a metal's p."}, "notes": ["Our DFT code projects the states on free atoms' orbitals, made orthogonal by Löwdin's method, and our own script averages over energy, so counts and shares are approximate.", "A shell's centre is the mean energy of the middle 80% of its filled states, over all its element's atoms, and its marks are the means around their 10% and 90% points. Its count includes its share of the bonds, so a formally empty shell has one too.", "Energies are from the valence-band top, and states are counted down to −17 eV. A shell may have gaps between its marks, so its centre is a mean and needn't be a level. Weight in a distant band can pull a mark far out, and the centre too.", "The shares of the highest filled and the lowest empty state are means over any states that are degenerate with them. Those within 0.3 eV can differ, since a flatter band nearby can outweigh that state.", "The rest of the states lies in shells that aren't named, such as most elements' outer s, or in no orbital, as between the atoms. Most metals' empty p shells aren't projected on, so their neighbours' counts and shares take in part of that weight.", "The empty d shell of Ba is projected on for the shares, and not for the counts.", "The d shell of Ba is wide enough to take in part of the neighbours' states, so its weight in the filled states can be too high.", "These states are calculated without spin–orbit coupling, which would split Ba 5p and In 5p.", "The remaining notes are on the crystal's structure and ground state.", "Without a U, the gap in r²SCAN+rVV10 of a compound with moments on an open d shell can be several times too narrow.", "r²SCAN+rVV10 can choose the wrong magnetic order, or give one to a crystal that really has none."], "values": {"filled_shells": {"Ba 5p": {"electrons_per_atom": 6.0, "centre_eV": -13.13, "lower_mark_eV": -14.0, "upper_mark_eV": -11.9}, "In 5s": {"electrons_per_atom": 0.9, "centre_eV": -7.78, "lower_mark_eV": -14.2, "upper_mark_eV": -5.2}, "In 5p": {"electrons_per_atom": 1.6, "centre_eV": null, "lower_mark_eV": null, "upper_mark_eV": -3.1}, "Ti 3d": {"electrons_per_atom": 2.6, "centre_eV": -2.23, "lower_mark_eV": -6.2, "upper_mark_eV": 0.0}, "S 3p": {"electrons_per_atom": 5.0, "centre_eV": -3.15, "lower_mark_eV": -5.0, "upper_mark_eV": -1.9}}, "shares_within_0.3_eV_of_the_valence_band_top_percent": {"Ti 3d": 86, "S 3p": 9, "Ba 5d": 3, "the rest": 3}, "shares_within_0.3_eV_of_the_conduction_band_bottom_percent": {"Ti 3d": 77, "S 3p": 12, "Ba 5d": 4, "In 5s": 2, "the rest": 4}, "shares_of_the_highest_filled_state_percent": {"Ti 3d": 87, "S 3p": 10, "Ba 5d": 2, "the rest": 2}, "shares_of_the_lowest_empty_state_percent": {"Ti 3d": 79, "S 3p": 11, "Ba 5d": 6, "the rest": 4}}, "structure": {"cell": {"a": 4.032, "b": 17.67, "c": 12.64}, "sites": [["Ba", "4a", 0, 0.1189, 0], ["Ba", "4a", 0, 0.1391, 0.3855], ["In", "4a", 0, 0.4459, 0.2423], ["Ti", "4a", 0, 0.2164, 0.6698], ["S", "4a", 0, 0.0561, 0.631], ["S", "4a", 0, 0.2901, 0.0493], ["S", "4a", 0, 0.31, 0.3066], ["S", "4a", 0, 0.3477, 0.6873], ["S", "4a", 0, 0.4948, 0.9129]], "relaxed_in": "r²SCAN+rVV10", "starting_structure": "a calculated one from the Alexandria database"}, "ground_state": {"method": "r²SCAN+rVV10", "program": "our DFT code", "energy_above_hull_meV_per_atom": 50, "magnetic_order": "antiferromagnetic"}, "notes_on_the_results": {"notes": ["Part of In 5p lies far down, among the s bands, which pull its lower mark down to −13.9 eV, and can pull its centre too, which comes out at −7.26 eV, so neither is given as a value.", "The highest energy at which Ba 5p holds most of the states is −12.76 eV, with no empty range between that and the next filled states."]}, "run_times": {"this_property": ["Our DFT code, r²SCAN+rVV10 single point with density of states, 2 runs (18 atoms, 192 k-points, 980-point k-mesh for the density of states, spin-polarised): 5.7 to 7.2 min each on 16 vCPUs (AMD EPYC).", "Of these, the runs added for the analysis of the shells (methods run: r²SCAN+rVV10) used 92 vCPU-minutes.", "Of these, the runs added for the analysis of the band edges (methods run: r²SCAN+rVV10) used 1.9 vCPU-hours.", "A calculation may also rest on runs that weren't added for it."]}}